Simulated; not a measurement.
{"series": "Ta in place of Si at the grain boundaries of TiSi2 (C54)", "what_changes": "the boundary", "about": "These values are gathered from the members' own records, and the series may have further members that aren't given here. A pair of members is compared in the methods that have both. The methods disagree on it if two put it in opposite orders, each by more than any stated margin, and it's otherwise too close to tell if one is within that margin. Signs are counted likewise. A percentage is null where the mean size is within the margin. Agreement between methods doesn't show that they're right.", "quantities": [{"quantity": "segregation energy, in eV: the guest's lowest form at the boundary less its lowest in the bulk, so negative where it's bound", "methods_and_checks": ["r²SCAN relaxations, from a learned potential's search, with the other methods as single points on those structures, scaled to their own lattices. They're at 0 K, with one guest in a small periodic cell. A guest is kept to its named sort of site, in the bulk too, though it may prefer another. In our tests on 6 cases in conducting compounds, twice the area moved the lowest segregation energy by 0.03 eV on average (3% of the mean size, and at most 0.05 eV), and the change in the work of separation by 0.02 eV on average (2% of the mean size, and at most 0.03 eV). Harder searches on other potentials found a form over 0.05 eV lower, in the bulk or at the boundary, in 1 of 20 random cases, and on the faces in 1 of 20. The wider cells were of NiAl, RuAl and TiN, the searches were in those, ZrN and TaN, and neither had a silicide or an antisite. Too few measurements could be compared to pass or fail our segregation energies in conducting compounds. Against the only one, a loosely measured free energy in NiAl, r²SCAN bound the guest too strongly, by 438% of the measured size."], "members": [{"member": "(011) twin boundary", "r²SCAN": -0.11, "PBEsol": -0.12, "RPBE": -0.13}, {"member": "(131) twin boundary", "r²SCAN": -1.05, "PBEsol": -0.99, "RPBE": -0.95}, {"member": "(113) twin boundary", "r²SCAN": -2.02, "PBEsol": -1.97, "RPBE": -1.85}], "agreement": {"all methods": {"on_each_member's_sign": {"agree": 3, "disagree": 0}, "on_each_pair's_order": {"agree": 3, "disagree": 0}}, "PBEsol against r²SCAN": {"on_each_member's_sign": {"agree": 3, "disagree": 0}, "on_each_pair's_order": {"agree": 3, "disagree": 0}, "mean_difference": 0.0333, "mean_absolute_difference_as_percent_of_the_mean_size": 3.8, "mean_absolute_difference_in_changes_between_members_as_percent_of_their_mean_size": 3.7}, "RPBE against r²SCAN": {"on_each_member's_sign": {"agree": 3, "disagree": 0}, "on_each_pair's_order": {"agree": 3, "disagree": 0}, "mean_difference": 0.0833, "mean_absolute_difference_as_percent_of_the_mean_size": 9.1, "mean_absolute_difference_in_changes_between_members_as_percent_of_their_mean_size": 9.9}}}, {"quantity": "change in the ideal work of separation, in eV for each guest, when the boundary is parted into two free faces, with the guest in its lowest form on or just under either face", "methods_and_checks": ["r²SCAN relaxations, from a learned potential's search, with the other methods as single points on those structures, scaled to their own lattices. They're at 0 K, with one guest in a small periodic cell. A guest is kept to its named sort of site, in the bulk too, though it may prefer another. In our tests on 6 cases in conducting compounds, twice the area moved the lowest segregation energy by 0.03 eV on average (3% of the mean size, and at most 0.05 eV), and the change in the work of separation by 0.02 eV on average (2% of the mean size, and at most 0.03 eV). Harder searches on other potentials found a form over 0.05 eV lower, in the bulk or at the boundary, in 1 of 20 random cases, and on the faces in 1 of 20. The wider cells were of NiAl, RuAl and TiN, the searches were in those, ZrN and TaN, and neither had a silicide or an antisite. Too few measurements could be compared to pass or fail our changes to cohesion in conducting compounds. r²SCAN had the right sign for 0 of 2 guests that mechanical tests find to strengthen NiAl's boundaries, or for 2 of 2 with the guest left where the cut finds it. No other compound was checked."], "members": [{"member": "(011) twin boundary", "note": "Relaxed again without the guest, the host of the lowest form on the faces ends in another form, 0.31 eV below the clean parted cell in r²SCAN. The guest's energies there count from that host. If it takes that form only once the guest has gone, they're too high by as much."}, {"member": "(131) twin boundary", "r²SCAN": -0.03, "RPBE": -0.03}, {"member": "(113) twin boundary", "note": "So its faces are metastable, and the value of a guest that disturbs them is unsure by up to about 0.5 eV. "}]}]}